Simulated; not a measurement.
{"formula": "Hf2Mn4Ga3C3", "space_group": "C2/c", "property": "plasma frequency and Fermi velocity", "method": {"name": "r²SCAN", "program": "The DFT code and BoltzTraP2 26.3.1", "known_error": "In our tests on 28 metals, its plasma frequencies missed the measured ones by 13% in the median and were mostly too high, most of all in the magnets Fe and FeSn, at 1.7 and 2.6 times the measured."}, "notes": ["BoltzTraP2 interpolated the bands from 4221 irreducible k-points. The sums over the Fermi surface are at 300 K, without spin–orbit coupling. The plasma frequency is Drude's, unscreened. All electrons are taken to have one mean free path λ, which isn't calculated. Correlations that make electrons heavier are left out.", "These are the figures of the magnetic order that is given, and can change much with that order.", "The remaining notes are on the crystal's structure and ground state.", "r²SCAN can give a metal moments that are too large, or that the real one lacks, and can choose the wrong order."], "structure": {"cell": {"a": 8.977, "b": 5.219, "c": 13.185, "beta": 103.11}, "sites": [["Hf", "8f", 0.0468, 0.0834, 0.8891], ["Mn", "8f", 0.1088, 0.4143, 0.0795], ["Mn", "8f", 0.2255, 0.4168, 0.4205], ["Ga", "4e", 0, 0.4554, 0.25], ["Ga", "8f", 0.2314, 0.1494, 0.2498], ["C", "4c", 0.25, 0.25, 0], ["C", "8f", 0.0851, 0.2553, 0.5]], "relaxed_in": "r²SCAN", "starting_structure": "a calculated one from the Open Quantum Materials Database"}, "values": {"plasma_frequency_eV": 2.24, "rms_fermi_velocity_1e5_m_per_s": 2.61, "resistivity_times_mean_free_path_1e-16_ohm_m2": 27.4, "lowest_plasma_frequency_eV": 2.09, "highest_plasma_frequency_eV": 2.51, "resistivity_times_mean_free_path_along_best_axis_1e-16_ohm_m2": 22.0, "resistivity_times_mean_free_path_along_worst_axis_1e-16_ohm_m2": 32.4, "spin_polarisation_of_current_percent": 1}, "ground_state": {"method": "r²SCAN", "program": "dft", "energy_above_hull_meV_per_atom": 94, "magnetic_order": "ferrimagnetic"}, "notes_on_the_results": {"notes": ["The plasma frequency is 2.51 eV normal to the bc plane, 2.11 along b and 2.09 along c, with a root mean square of 2.24.", "The resistivity times λ is 22.0 × 10⁻¹⁶ Ω m² at 3° from the normal to the bc plane, 30.3 along b and 32.4 at 3° from c, with a harmonic mean of 27.4.", "The mean plasma frequency is 1.59 eV for the spin of the positive moments and 1.58 eV for the spin of the negative moments, which add in squares. In these sums the two spins have 0.17 and 0.18 states per eV and atom, with root-mean-square velocities of 2.64 and 2.58 × 10⁵ m/s. With one relaxation time, the current's spin polarisation is 1%, in favour of the spin of the positive moments.", "The remaining notes are on the crystal's structure and ground state.", "Its opposed Mn moments are equal, as in an antiferromagnet, and it counts as ferrimagnetic only because no symmetry relates their sites."]}, "run_times": {"this_property": ["r²SCAN single point with band energies, 20 runs (24 atoms, 297 k-points, spin-polarised): from 1.8 min (bands at 70 k-points) to 6.7 min (bands at 469 k-points) on 16 vCPUs, summing to 89 min.", "BoltzTraP2, band interpolation and Boltzmann transport, 4 runs (24 atoms, 14 bands): from 4 s (70 irreducible k-points) to 11 s (1,469 irreducible k-points) on 4 vCPUs (AMD EPYC), summing to 23 s.", "BoltzTraP2, band interpolation and Boltzmann transport (24 atoms, 14 bands, 4,221 irreducible k-points): 39 s on 32 vCPUs (AMD EPYC).", "Together these used 24 vCPU-hours."]}}